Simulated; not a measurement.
{"formula": "MgCrO3", "space_group": "P-1", "property": "band gap and magnetic moments under pressure", "method": {"name": "r²SCAN+U (U = 1 eV on Cr), from cells of slightly less and more volume with the shape and atoms relaxed, at 0 K", "program": "dft", "known_error": "In our tests of r²SCAN on nine mostly stiff crystals without moments, the gap's dE/d ln V was on average 1.0 eV from the measured one and its dE/dP 7 meV per GPa, though a soft crystal's error per GPa can be many times that, and those tests say nothing of a magnet's slopes."}, "notes": ["The remaining notes are on the crystal's structure and ground state.", "r²SCAN+U can choose the wrong magnetic order, or give one to a crystal that really has none.", "With a U, an order of the d orbitals can distort a crystal far more than it really does."], "caution": "Some of these results are doubtful; see the notes after them.", "structure": {"cell": {"a": 4.911, "b": 4.977, "c": 5.337, "alpha": 92.37, "beta": 115.64, "gamma": 118.55}, "sites": [["Mg", "2i", 0.2089, 0.3492, 0.0739], ["Cr", "2i", 0.1962, 0.836, 0.5403], ["O", "2i", 0.0171, 0.9573, 0.7344], ["O", "2i", 0.2886, 0.5684, 0.7279], ["O", "2i", 0.3152, 0.7783, 0.2581]], "relaxed_in": "r²SCAN+U (U = 1 eV on Cr)", "starting_structure": "a calculated one from the Alexandria database"}, "values": {"gap_slope_with_pressure_meV_per_GPa": -4.1, "gap_slope_with_log_volume_eV": 0.71, "least_direct_gap_slope_with_log_volume_eV": 0.7, "log_moment_slope_with_log_volume": 0.4, "hydrostatic_bulk_modulus_GPa": 176}, "ground_state": {"method": "r²SCAN+U", "program": "dft", "energy_above_hull_meV_per_atom": 68, "band_gap_eV": 0.69, "magnetic_order": "ferromagnetic", "kind_of_order_is_decided_in_this_method": false}, "notes_on_the_results": {"notes": ["With 2% less and more volume (steps of 0.02 in ln V), and the shape and atoms relaxed, in the same magnetic order, the pressure changes by +3.69 and −3.34 GPa, which is a bulk modulus of 176 GPa. Each 1% of volume changes a by 0.25%, b by 0.30% and c by 0.42%, and the angles too.", "The r²SCAN+U gap changes by −14 meV when squeezed and by +14 meV when stretched, so dE/d ln V is 0.71 eV and dE/dP is −4.1 meV per GPa.", "The least direct gap changes by −14 meV when squeezed and by +14 meV when stretched, so its dE/d ln V is 0.70 eV and its dE/dP is −4.0 meV per GPa.", "The integral of the spin density's size, which is 0.47 μB per atom, changes by −0.79% when squeezed and by +0.82% when stretched, so d ln m/d ln V is 0.40. The net moment doesn't change.", "A slope of under 1 eV in the volume is within the method's error, so even its sign is unsure.", "The remaining notes are on the crystal's structure and ground state.", "The crystal's relaxation began in space group R-3 with 10 atoms in the primitive cell, and didn't keep that symmetry.", "Learned potentials relaxed some other structures of this formula and put them higher, and DFT didn't calculate them, so one may still be lower.", "The magnetic order is undecided, since the lowest states are too close to rank with confidence.", "In our tests on oxides of tetravalent or pentavalent Cr, so narrow a gap in r²SCAN with a U was typically a quarter of HSE06's. So it may be several times too narrow, though the only one that we could set against measurement was too wide."]}, "run_times": {"this_property": ["r²SCAN+U relaxation in a fixed cell, 9 runs (10 atoms, 448 k-points, spin-polarised): from 26 s (2 steps) to 2.3 min (7 steps) on 16 vCPUs (Intel Xeon), summing to 9.8 min.", "r²SCAN+U single point with band energies, 3 runs (10 atoms, 448 k-points, bands at 156 k-points, spin-polarised): 16 to 25 s each on 16 vCPUs (Intel Xeon), summing to 65 s.", "Together these used 2.9 vCPU-hours."]}}